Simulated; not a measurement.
{"step": "Ru(dmbd)(CO)3* → Ru(CH3C(CH)C(CH2)CH3)(CO)3* + H*", "covered_by": "H*, 16 in the cell, or 10.1 a nm²", "abbreviations": {"dmbd": "2,3-dimethylbutadiene, C6H10"}, "face": "Ru(0001)", "about": "Part of a network of reactions for the thermal atomic layer deposition of Ru on itself. The slab was cut from the crystal at rev-vdW-DF2's lattice (a = 2.711, c = 4.276 Å), and is 6.4 Å thick, with its lowest 50% of atoms held. In rev-vdW-DF2's tests of this slab with Cl, CO and an adatom, a finer k-mesh than the energies' moved an energy of adsorption by up to 0.01 eV (0.5%), a wider cell (where the site was the same) by 0.01 eV (0.6%), and more held layers by 0.07 eV (3.3%), where the percentages are of those energies' mean size.", "method": "Plane-wave PAW DFT in our DFT code. rev-vdW-DF2 made the structures and vibrations, from starts that learned potentials proposed, and r²SCAN+rVV10, optB88-vdW and RPBE are single points on those structures. optB88-vdW is close kin to rev-vdW-DF2, so their agreement shows little. RPBE has no dispersion, so it binds large fragments too weakly, to the slab and to each other. A star marks what is adsorbed. Energies are electronic, with no zero-point energy unless they say so. PET-MAD ran with D3 dispersion. The slab is Ru100, with its lowest 50 atoms held, in a cell of 1.59 nm² by 25 Å, with a dipole correction. Its k-mesh is 2×2 shifted for structures and 3×3 shifted for energies, which are extrapolated from a Gaussian smearing of 0.2 eV. Each energy had a search for lower electronic states. rev-vdW-DF2's also tested for a magnet, and the other methods have spin only where it found one. In a bond or a structure the slab's atoms are marked (s) and the layer's (l), and z is from the slab's highest atom under the layer alone. Atoms count as bonded within 1.22 times the sum of their covalent radii plus 0.1 Å, and hollows of different stacking aren't told apart. Wavenumbers are with the slab held still, so by the reduced mass the stretch of a bond to one of its atoms is too low, by up to about half where that atom is much the lighter. The layer is held still too, so the stretch of a heavy atom's bond to one of its light atoms can be several times too low. The layer's copies are spectators, and whatever the equation names is added to them. Every structure has that same count, which stay whole on the slab but are arranged anew, and its energy is taken against the layer alone, as its own search arranged it, which needn't be the lowest way. What is added can squeeze the spectators into the rest of a small cell, which can cost more than on a wide face at this coverage. Only a metal atom that is added, bare or in a complex, may bond to spectators, and not if one of its ligands is their like. Any other bond to one counts as another species, and so as another step. Whether such a layer would form, or last at a process's temperature, isn't tested here. Each reactant and product is at its lowest found, in a cell of its own with the whole layer. But Ru(dmbd)(CO)3* was sought by landing the free molecule, so a lower form may lie behind a barrier. A path may pass through such a form, and the values still count from the given one.", "the_layer_alone_in_rev-vdW-DF2": {"copies_by_their_bonds": {"H to 3 Ru": 16}}, "search": "The learned potential PET-MAD began 18 scans and 40 guesses with the bonds half made, tried tops in 112 further arrangements of the spectators, and refined the lowest. DFT tried 3 of its lowest paths, and a lower one may exist. Moves between sites, of the spectators too, are taken to be faster than the step.", "known_errors": ["Against 15 barriers of small molecules on Ru, Rh, Ir and NiAl, derived from measurements (three are those of functionals that match molecular beams, one of them RPBE), the mean absolute error was 0.41 eV (46% of the mean size) in rev-vdW-DF2, 0.50 (55%) in r²SCAN+rVV10, 0.35 (39%) in optB88-vdW and 0.16 (18%) in RPBE. On average rev-vdW-DF2 put the 7 from the gas 0.56 eV (77%) too low, the 5 splittings on the surface 0.29 eV (31%) too low and the 3 recombinations 0.28 eV (22%) too high. In rev-vdW-DF2, 29 differences between them of over 0.2 eV (0.87 on average) were 58% off, and 86% had the right sign. So rev-vdW-DF2 missed our pass mark (0.2 eV and 25%, with differences under 50% off and 85% right in sign). RPBE met it. Trends between faces are barely tested. No measured case had a halogen, a precursor or a large ligand, or was on Mo or a silicide.", "In all 26 whole reactions that were checked against tabulated enthalpies (of metal halides, carbonyls and RuO₄), all four methods put the way from the gaseous precursor to the film too far uphill, by a mean 1.6 to 1.9 eV a molecule (47% to 57% of the mean size). Their spread doesn't show this error, and how it's shared among the steps is unknown.", "That check is of clean faces. Among spectators only two values were checked, water's binding among O on Ru and CO's barrier to burning among O on Rh (with 0.44 of a layer, against the measured 0.5), and the mean absolute error was 0.18 eV (20% of the mean size) in rev-vdW-DF2, 0.33 (37%) in r²SCAN+rVV10, 0.18 (21%) in optB88-vdW and 0.27 (30%) in RPBE. These are too few for a pass.", "A lower arrangement may exist. A fragment that is no step's reactant has seldom had such a start.", "Of 161 random states and tops on covered faces, a search twice as long from another seed found one lower by over 0.1 eV for 29 (18%), by 1.12 eV at most, and only a higher one for 25. It found one for 1 of the 2 that had none.", "In 14 random cases with no spin in the narrower cells, VASP's r²SCAN+rVV10 gave the saddles' heights over their two ends within 0.008 eV of this program's on average (1.0% of their mean size), and 0.04 eV at worst."], "outcome": "The top is a saddle that was converged on DFT's forces, with a negative curvature along its mode. DFT relaxations from its two sides gave the structures before and after it. Those could stop at 0.05 eV/Å, so either may be a shelf and no true minimum.", "top_above_the_reactants_eV": {"covered": {"rev-vdW-DF2": 0.66, "r²SCAN+rVV10": 0.67, "optB88-vdW": 0.75, "RPBE": 0.66, "range": "0.09 eV, 13% of their mean size (0.09 eV without RPBE)"}}, "top_above_the_free_molecule_eV": {"covered": {"rev-vdW-DF2": -2.47, "r²SCAN+rVV10": -2.97, "optB88-vdW": -2.29, "RPBE": 0.39, "range": "3.36 eV, 166% of their mean size (0.68 eV without RPBE)", "signs": "differ, but only by RPBE's"}, "clean": {"rev-vdW-DF2": -3.49, "r²SCAN+rVV10": -4.22, "optB88-vdW": -3.22, "RPBE": -0.35}}, "rise_of_the_top_from_the_clean_face_eV": {"rev-vdW-DF2": 1.03, "r²SCAN+rVV10": 1.25, "optB88-vdW": 0.93, "RPBE": 0.74, "range": "0.51 eV, 52% of their mean size (0.32 eV without RPBE)", "signs": "agree"}, "entrance": "PET-MAD pressed the molecule through the layer onto the slab and lifted it off in several ways, and DFT relaxed only the highest point of the lowest one or two, with the height of its centre held and springs that keep its bonds from stretching far, which can raise it. A point whose layer then moved by over 0.8 Å is passed over, so the easiest way in may be lower. It lay 2.0 Å from the slab, and at -0.76 eV against the free molecule in rev-vdW-DF2. So no clear barrier over the gas was seen, but the potential may hide one further in. In rev-vdW-DF2 it takes 1.0 eV/Å to hold it there, so it's on a steep slope, and the top lies elsewhere. The layer moved by up to 0.4 Å in that relaxation, so a point further in may lie higher.", "rates": {"about": "By transition-state theory, at kT/h over the highest in free energy of the top and the two sides, with no tunnelling, diffusion or count of equivalent paths. Where two fragments meet, a constant is per site, and is to be multiplied by both coverages. The adsorbate's atoms vibrate harmonically on a rigid slab, with imaginary modes and those under 50 cm⁻¹ raised to that, which understates the entropy of what is loosely bound. They leave out the layer's own vibrations and the entropy of its arrangements. The products apart have no energy here, so no rise to them is counted.", "°C": [200, 300, 400], "forward": {"rev-vdW-DF2_zero_point_change_to_the_top_eV": -0.17, "rev-vdW-DF2_prefactor_over_the_top_at_300_°C_per_s": "1.3e+13", "log10_rate_constant_per_s": {"rev-vdW-DF2": [7.8, 8.8, 9.5], "r²SCAN+rVV10": [7.7, 8.7, 9.4], "optB88-vdW": [6.8, 8.0, 8.8], "RPBE": [7.8, 8.8, 9.5], "range": [1.0, 0.8, 0.7], "range_without_RPBE": [1.0, 0.8, 0.7]}}, "from_the_gas": {"about": "Of an ideal gas that is trapped at every collision, and then either leaves or takes this step, on 15 sites a nm². It assumes a free way to where the path begins, which may be a ready hole in the layer, so the real chance may be orders of magnitude lower.", "collisions_per_site_and_s_at_10_Pa": [4900.0, 4500.0, 4100.0], "log10_chance_per_collision_if_the_way_in_is_free": {"rev-vdW-DF2": [0.0, 0.0, 0.0], "r²SCAN+rVV10": [0.0, 0.0, 0.0], "optB88-vdW": [0.0, 0.0, 0.0], "RPBE": [-9.6, -9.1, -8.7], "range": [9.6, 9.1, 8.7], "range_without_RPBE": [0.0, 0.0, 0.0]}}}, "in_rev-vdW-DF2": {"apart": {"Ru(dmbd)(CO)3*": "Ru to 3 Ru; C to 1 Ru (×3); C to 3 Ru", "H*": "H to 3 Ru"}, "along_the_path": {"before": {"eV_against_the_top_on_the_structures_mesh": -0.67, "parting_C11–H12_Å": 1.1, "bonded": "Ru to 3 Ru; C to 1 Ru (×3); C to 3 Ru"}, "top": {"eV_against_the_top_on_the_structures_mesh": 0.0, "parting_C11–H12_Å": 1.59, "bonded": "Ru to 3 Ru; C to 1 Ru (×3); H to 1 Ru; C to 3 Ru"}, "after": {"eV_against_the_top_on_the_structures_mesh": -0.34, "parting_C11–H12_Å": 2.39, "bonded": "Ru to 3 Ru; C to 1 Ru (×3); H to 3 Ru; C to 3 Ru"}}, "at_the_top": {"bonds_to_the_slab_Å": {"Ru1–Ru(s)": [2.61, 2.7, 2.83], "C11–Ru(s)": [2.07], "H12–Ru(s)": [1.71], "C18–Ru(s)": [2.03, 2.08, 2.1], "C20–Ru(s)": [2.1], "C22–Ru(s)": [2.06]}, "own_bonds_Å": {"Ru1–C2": 2.38, "Ru1–C5": 2.31, "C2–C5": 1.39, "C5–C6": 1.5, "Ru1–C10": 2.2, "C5–C10": 1.49, "Ru1–C11": 2.41, "C10–C11": 1.42, "C10–C14": 1.5, "Ru1–O19": 2.3, "C18–O19": 1.24, "Ru1–C20": 1.97, "C20–O21": 1.19, "Ru1–C22": 2.12, "C22–O23": 1.18}, "bader_charge_e": -0.86, "bader_charges_e": {"Ru1": 0.66, "C2": -0.11, "C5": -0.05, "C6": 0.04, "C10": -0.08, "C11": -0.25, "C14": 0.04, "C18": 0.43, "O19": -1.09, "C20": 0.71, "O21": -1.11, "C22": 0.75, "O23": -1.09}, "work_function_eV": {"the_layer_alone": 5.28, "with_it": 4.68}, "wavenumbers_cm-1": "879i 57 70 82 91 120 128 157 163 170 179 191 209 217 228 230 252 258 274 319 328 337 369 394 402 406 423 424 434 450 472 493 512 555 599 720 752 869 895 902 953 980 1000 1009 1072 1189 1285 1330 1342 1354 1375 1397 1412 1428 1431 1451 1500 1631 1721 1792 2881 2943 2948 2980 3018 3046 3054 3063 3160", "to_the_nearest_spectators_Å": ["H17–H(l) 2.36", "H12–H(l) 2.38", "O21–H(l) 2.49"], "structure_Å": "Ru1 0.00 0.00 2.21; C2 0.24 0.06 4.58; H3 -0.38 0.71 5.20; H4 1.29 0.34 4.49; C5 -0.26 -1.17 4.18; C6 -1.56 -1.68 4.75; H7 -2.13 -2.32 4.07; H8 -2.20 -0.86 5.08; H9 -1.30 -2.29 5.63; C10 0.51 -1.92 3.16; C11 -0.29 -2.39 2.07; H12 0.41 -3.66 1.42; H13 -1.35 -2.53 2.32; C14 1.95 -2.28 3.34; H15 2.00 -3.31 3.76; H16 2.47 -1.60 4.03; H17 2.50 -2.29 2.39; C18 2.56 0.33 1.32; O19 2.24 0.42 2.52; C20 -1.96 -0.10 2.06; O21 -2.94 -0.06 2.74; C22 -0.15 2.11 2.16; O23 -0.18 2.96 2.98; Ru(s) 1.19 -0.46 -0.07; Ru(s) -0.16 1.89 0.11; Ru(s) -1.53 -0.46 0.03; Ru(s) -0.11 -2.80 0.05; Ru(s) 3.90 -0.45 0.02; Ru(s) 2.57 1.92 -0.02; H(l) 3.93 -3.59 1.03; H(l) -0.15 -5.94 1.02; H(l) -4.25 1.15 0.99"}}, "notes": ["The two faces' tops are bound in unlike ways, so their difference includes a change of path."], "doubts": ["Some of these results are doubtful; see the notes after them."], "notes_on_the_results": {"doubts": ["Ru(dmbd)(CO)3* has a ligand that touches its Ru only by another atom than the usual C, which is 2.68 Å away.", "Ru(dmbd)(CO)3* on the clean face has a ligand that touches its Ru only by another atom than the usual C, which is 2.70 Å away.", "In rev-vdW-DF2 1 of 4 starts of Ru(dmbd)(CO)3* on the clean face didn't stay as they were. The lowest of those became Ru(dmbd)(CO)2* + CO*, 0.15 eV above the given state, which may be short-lived."]}, "run_times": ["a search for a fragment's layers with the learned potential PET-MAD (138 atoms): 2,236 s on 16 vCPUs (AMD EPYC).", "anneals by molecular dynamics, and relaxations with a learned potential, and not DFT (116 atoms): 110 s on one shared H100.", "relaxations with a learned potential, and not DFT (116 atoms): 1 s on one shared H100.", "rev-vdW-DF2 relaxation of a slab in our DFT code, 5 runs (116 atoms): 65 to 291 s each on 16 vCPUs (AMD EPYC, Intel Xeon).", "rev-vdW-DF2 single point on a slab in our DFT code, with a search for lower electronic states, 4 runs (116 to 139 atoms): 39 to 1,324 s each on 16 vCPUs (AMD EPYC).", "a search for a fragment's poses with the learned potential PET-MAD (123 atoms): 978 s on 16 vCPUs (AMD EPYC).", "a search for a step's saddles with the learned potential PET-MAD, 2 runs (123 to 139 atoms): 1,520 to 2,449 s each on 16 vCPUs (AMD EPYC).", "a search for a fragment's poses among spectators with the learned potential PET-MAD (139 atoms): 1,058 s on 16 vCPUs (AMD EPYC).", "rev-vdW-DF2 search for a saddle and its ends in our DFT code, with the learned potential PET-MAD choosing the steps (139 atoms): 2,699 s on 16 vCPUs (AMD EPYC).", "r²SCAN+rVV10 single point on a slab in our DFT code, with a search for lower electronic states, 2 runs (116 to 139 atoms): 365 to 471 s each on 16 vCPUs (AMD EPYC).", "optB88-vdW single point on a slab in our DFT code, with a search for lower electronic states, 2 runs (116 to 139 atoms): 90 to 169 s each on 16 vCPUs (AMD EPYC).", "RPBE single point on a slab in our DFT code, with a search for lower electronic states, 2 runs (116 to 139 atoms): 61 to 156 s each on 16 vCPUs (AMD EPYC).", "rev-vdW-DF2 force constants of an adsorbate by finite differences in our DFT code, 4 runs (139 atoms): 1,586 to 2,232 s each on 16 vCPUs (AMD EPYC)."]}